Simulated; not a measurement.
{"formula": "SmZn2", "space_group": "Imma", "property": "Bader charges", "method": {"name": "r²SCAN, with Bader's analysis of the density", "program": "our DFT code", "known_error": "In our tests on ten compounds of lanthanides with 4f in the core, our DFT code's charge on the lanthanide was 0.03 to 0.08 e higher than VASP's, and no other element's differed by more."}, "notes": ["A Bader charge is not an oxidation state: in a salt it's usually smaller, and in an alloy it also counts how the atoms share the space.", "Our own script averages the atoms' charges, and gives any maximum of the density on a bond between two like atoms of a non-metal or metalloid to those atoms.", "Electrons between the atoms, as in an electride, count as an atom's unless the density has a maximum there.", "The remaining notes are on the crystal's structure and ground state.", "Sm is calculated as trivalent, with its 4f electrons held in the core, so their moment and levels are left out. Its PAW file is pslibrary's, regenerated with an added f projector that was set by agreement with VASP."], "caution": "The crystal's structure or ground state is in some doubt; see the notes after the results.", "values": {"mean_charges_e": {"Sm": 1.41, "Zn": -0.7}, "mean_basin_volumes_Å3": {"Sm": 20.4, "Zn": 20.6}}, "structure": {"cell": {"a": 4.517, "b": 7.32, "c": 7.437}, "sites": [["Sm", "4e", 0, 0.25, 0.037], ["Zn", "8h", 0, 0.0527, 0.6653]], "relaxed_in": "r²SCAN", "starting_structure": "a measured one from the Crystallography Open Database"}, "ground_state": {"method": "r²SCAN", "program": "our DFT code", "energy_above_hull_meV_per_atom": 0, "magnetic_order_without_4f_moments": "none"}, "notes_on_the_results": {"notes": ["The remaining notes are on the crystal's structure and ground state.", "Learned potentials relaxed some other structures of this formula and put them higher, and DFT didn't calculate them, so one may still be lower."]}, "run_times": {"this_property": ["Our DFT code, r²SCAN single point with Bader charges (6 atoms, 768 k-points): 27 s on 4 vCPUs (AMD EPYC)."]}}